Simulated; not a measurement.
{"formula": "NaMoF4", "space_group": "P2_1/c", "property": "refractive index and optical absorption", "method": {"name": "r²SCAN+U by independent particles, moved to HSE06's gap, without excitons, local fields, phonons or spin–orbit coupling", "program": "dft", "known_error": "We have no test on magnets, and in our tests on 54 other crystals with direct gaps over 1.2 eV, it missed the refractive index measured below the gap by 3% on average."}, "notes": ["In a magnet one shift for all transitions is crude, and those within an ion's own shell, which colour many such crystals, are missing.", "The onsets share the error of HSE06's gap. In our one test on a magnet of a 4d or 5d metal HSE06's gap was about 2 eV wider than the measured one, and in 44 magnetic insulators of 3d metals it missed by 0.7 eV on average.", "Coordinates of k are in the reciprocal axes of the conventional cell.", "The remaining notes are on the crystal's structure and ground state.", "The gap in r²SCAN+U may be too narrow, but a U on Mo or W can also open a gap in a crystal that is really a metal.", "r²SCAN+U can choose the wrong magnetic order, or give one to a crystal that really has none."], "caution": "The crystal's structure or ground state is in some doubt; see the notes after the results.", "values": {"refractive_index_at_long_wavelengths": 1.54, "electronic_permittivity": 2.36, "refractive_index_at_589_nm": 1.55, "refractive_index_at_589_nm_by_polarisation": {"at 7° from c": 1.54, "nearly perpendicular to the bc plane": 1.55, "along b": 1.56}, "birefringence_at_long_wavelengths": 0.024, "birefringence_at_589_nm": 0.024, "abbe_number": 48, "onset_of_direct_absorption_at_1_per_μm_eV": 4.45, "onset_above_band_gap_eV": 0.4, "onset_of_direct_absorption_at_10_per_μm_eV": 7.7, "direct_absorption_at_589_nm_per_μm": 0, "efficiency_of_an_ideal_solar_cell_0.5_μm_thick_by_direct_absorption_percent": 0.0}, "structure": {"cell": {"a": 7.949, "b": 5.56, "c": 7.712, "beta": 99.43}, "sites": [["Na", "4e", 0.1533, 0.2412, 0.3565], ["Mo", "4e", 0.3293, 0.7453, 0.1938], ["F", "4e", 0.1051, 0.5762, 0.192], ["F", "4e", 0.2106, 0.0504, 0.1043], ["F", "4e", 0.3264, 0.6041, 0.9419], ["F", "4e", 0.4354, 0.0796, 0.805]], "relaxed_in": "r²SCAN+U (U = 2.7 eV on Mo)", "starting_structure": "a guess, made by putting other elements into another crystal's structure, and relaxing or resizing it with learned potentials"}, "ground_state": {"method": "r²SCAN+U", "program": "dft", "energy_above_hull_meV_per_atom": 0, "magnetic_order": "antiferromagnetic"}, "notes_on_the_results": {"notes": ["Every transition is moved down by 0.08 eV, which makes the least direct gap 4.05 eV, as in HSE06. That is also its band gap.", "The transition across r²SCAN+U's least direct gap, at the zone-boundary point k = (0, 0.5, 0), is forbidden or nearly so: its Kane energy 2|p|²/m is under 0.01 eV. No transition at that point up to 3.0 eV higher has a mean Kane energy of 1 eV.", "Direct absorption that is under 1 per μm, but can still matter in a thick piece, begins at the least direct gap of 4.05 eV.", "Some polarisation reaches 1 per μm at 4.39 eV, and at 4.71 eV all of them do, a spread of 0.32 eV. The first polarisation lies along c and the last along b, 90° apart.", "Up to 11 eV, the mean ε₂, smoothed by 0.1 eV, has peaks of 0.28 at 5.0 eV, 3.6 at 9.5 eV and 2.4 at 10.6 eV.", "The remaining notes are on the crystal's structure and ground state.", "The crystal's relaxation moved far from the starting structure."]}, "run_times": {"this_property": ["HSE06 single point with band energies (24 atoms, 18 k-points, bands at 7 k-points, spin-polarised): 93 s on 16 vCPUs (Intel Xeon).", "PBEsol+U single point (24 atoms, 12 k-points, spin-polarised): 25 s on 4 vCPUs (Intel Xeon).", "HSE06 single point (24 atoms, 18 k-points, spin-polarised): 52 s on 16 vCPUs (Intel Xeon).", "r²SCAN+U single point with independent-particle optics (24 atoms, 120 k-points, 60-point k-mesh for the optics, 194 bands, k·p interpolation between the k-points, spin-polarised): 1.8 min on 16 vCPUs (Intel Xeon).", "r²SCAN+U single point with independent-particle optics (24 atoms, 120 k-points, 1 k-point for the optics, 62 empty bands, spin-polarised): 2.0 min on 16 vCPUs (Intel Xeon).", "Together these used 1.7 vCPU-hours."]}}